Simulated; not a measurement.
{"formula": "La2MgAs2", "space_group": "P4/mbm", "property": "electric field gradients and quadrupole couplings", "method": {"name": "r²SCAN+rVV10", "program": "dft", "known_error": "In our tests on 74 crystals, 83 quadrupole couplings of various elements lay typically 10% from the measured ones, and within 25% four times in five, though small ones can be far off."}, "notes": ["The gradients are for atoms at rest. Vzz is the tensor's principal value of largest size. A coupling is the size of eQVzz/h, for the isotope's tabulated quadrupole moment Q (Stone, IAEA, INDC(NDS)-0833, 2021)."], "caution": "Some of these results are doubtful; see the notes after them.", "values": {"sites": {"La": {"Vzz_1e21_V_per_m2": -10.6, "asymmetry": 0.12, "isotope": "139La", "quadrupole_coupling_size_MHz": 53.0, "highest_NQR_line_MHz": 11.3}, "Mg": {"Vzz_1e21_V_per_m2": -0.93, "asymmetry": 0.0, "isotope": "25Mg", "quadrupole_coupling_size_MHz": 4.47, "highest_NQR_line_MHz": 1.34}, "As": {"Vzz_1e21_V_per_m2": 9.81, "asymmetry": 0.22, "Vzz_axis": "at right angles to c", "isotope": "75As", "quadrupole_coupling_size_MHz": 73.7, "highest_NQR_line_MHz": 37.2}}}, "structure": {"cell": {"a": 7.916, "c": 4.12}, "sites": [["La", "4g", 0.1514, 0.6514, 0], ["Mg", "2b", 0, 0, 0.5], ["As", "4h", 0.341, 0.841, 0.5]], "relaxed_in": "r²SCAN+rVV10", "starting_structure": "a calculated one from the Alexandria database"}, "ground_state": {"method": "r²SCAN+rVV10", "program": "dft", "energy_above_hull_meV_per_atom": 126, "magnetic_order": "none"}, "notes_on_the_results": {"notes": ["By Löwdin's projections, As's p orbital along the axis of Vzz holds 1.37 electrons, and the two across it 1.33 each on average. These counts move charge from anions to cations, so they compare only between sites with like neighbours, and to about 0.03 electron. In our tests an imbalance of under 0.2 electron followed the gradient poorly.", "At La and Mg, a coarser mesh of k-points may change the gradient by up to a quarter, or by 0.04 × 10²¹ V/m² where it is small."]}, "run_times": {"this_property": ["r²SCAN+rVV10 single point with electric field gradients, 2 runs (10 atoms): 16 s (704 k-points) and 32 s (1,536 k-points) on 16 vCPUs (Intel Xeon).", "r²SCAN+rVV10 single point (10 atoms, 350 k-points): 62 s on 4 vCPUs (Intel Xeon).", "Together these used 17 vCPU-minutes."]}}